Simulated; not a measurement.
{"property": "adsorption energy", "adsorbate": "GaCl3", "adsorbate_name": "gallium trichloride", "adsorbate_formula": "Cl3Ga", "surface": "Ir(111), with a quarter layer of O in fcc hollows (2×2)", "series": ["Adsorption of compounds of Ga on Ir(111), with a quarter layer of O in fcc hollows (2×2), changing the ligands", "Adsorption of the compounds MCl3 on Ir(111), with a quarter layer of O in fcc hollows (2×2), changing the central atom M"], "definition": "The energy of the slab with one adsorbate, less those of the relaxed clean slab and the free adsorbate, so that a negative one means binding. It has no zero-point, thermal or spin–orbit term.", "method": "Plane-wave PAW DFT, with a dipole correction and Gaussian smearing of 0.2 eV, extrapolated to none. r²SCAN+rVV10 relaxed the slabs at a cutoff of 570 eV with a shifted 2×2 mesh, and their energies are single points with a shifted 3×3 mesh. rev-vdW-DF2 and vdW-DF2 each relaxed the lowest structure and its references again, with no search of its own (so a looser form may be lower in it) and with the slab scaled to its own lattice, at 510 eV (570 for vdW-DF2). The free adsorbate is in a box, at Γ with 0.01 eV of smearing. The DFT code's cutoffs are the middle of a smooth edge, and its single points have its search for lower electronic states. The slab's runs have no spin.", "slab": "The slab was cut from the bulk crystal, with 4 atomic layers. The lowest 2 are held at the bulk's places. Its cell has 64 Ir and 4 O, and one adsorbate on one side, which is 0.98 per nm².", "search": "The learned potential PET-MAD with D3 and another learned potential proposed poses from 208 starts and 48 further moves. DFT took a few steps in 12 trials, and went on to relax 5. The search was for the whole molecule, and didn't look for its reactions, whose products may lie much lower. Starts were put in contact, so a barrier may lie between the gas and a structure here.", "known_errors": "This sort of face wasn't checked against measurements. On others r²SCAN+rVV10 mostly bound small adsorbates too strongly, with mean errors of 23% for atoms, radicals and CO on bare metals, 31% for other molecules there and 41% on bare conducting compounds. Against the RPA on its own structures, on Cu, Ru, Mo and TiN, r²SCAN+rVV10 bound molecules more strongly by 0.42 eV on average (44%, in 38 cases), and atoms and radicals by 0.45 eV (12%, in 17). rev-vdW-DF2 did so by 21% and 13%. In 70 random cases, two searches that were at least as thorough as this one differed by over 0.05 eV in five (by up to 1.2 eV, or about 50%), and in a sixth only one of them found a minimum with the molecule whole. So a lower structure is missed in a few per cent or more. In 25 cases, 1.3 to 2 times the area moved the energy by 0.02 eV on average (1%), and 0.19 at most. On ten metallic faces two more held layers moved CO's and O's energies by 0.06 eV on average (2%), and by 0.13 at most. ", "notes": ["The energies count from a single molecule, but its vapour can be largely dimers or larger clusters, from which it would bind less strongly."], "adsorption_energy_eV": {"r²SCAN+rVV10": -1.91, "rev-vdW-DF2": -1.55, "vdW-DF2": -1.21}, "agreement": "The 3 functionals agree on the sign. They span 0.70 eV, or 37% of r²SCAN+rVV10's value.", "lower_product_from_another_start": {"about": "So in r²SCAN+rVV10 the whole adsorbate is at best metastable. The barrier to this wasn't calculated and may be high, and other products may lie lower.", "binding": "It is split into Cl2Ga (bonded to the surface's Ir) and Cl (bonded to the surface's Ir). Within the adsorbate 1 Ga–Cl bond opened.", "energy_from_the_same_zero_eV": {"r²SCAN+rVV10": -2.39, "rev-vdW-DF2": -2.08, "vdW-DF2": -1.31}}, "log10_of_the_desorption_rate_per_s": {"about": "Only an estimate, which takes the binding energy for the barrier. Its prefactor of 1e16 per second is assumed, and could be off by two or three powers of ten. Each 0.1 eV of error in the energy is about another, and r²SCAN+rVV10 mostly binds too strongly, so the true rate is probably higher, and may lie outside the range. A reaction may come first.", "150 °C": {"r²SCAN+rVV10": -7, "range_over_the_functionals": [-7, 2]}, "300 °C": {"r²SCAN+rVV10": -1, "range_over_the_functionals": [-1, 5]}}, "in_r²SCAN+rVV10": {"geometry": {"about": "A bond here is a distance within 0.4 Å of the sum of two covalent radii, or 0.3 Å with H.", "binding": "1 of its Cl is bonded to 1 Ir of the surface; its Ga is bonded to 1 O of the surface.", "bonds_to_the_surface": {"adsorbate Cl (which had bonds to 1 Ga) to surface Ir": {"ang": [2.44], "bond_index_ICOBI": [0.32]}, "adsorbate Ga (which had bonds to 3 Cl) to surface O (which had bonds to 3 Ir)": {"ang": [1.9], "bond_index_ICOBI": [0.5]}}, "height_of_its_lowest_Cl_over_the_outermost_O_ang": 1.21, "its_most_changed_bonds_free_and_adsorbed_ang": {"Ga–Cl": [[2.1, 2.299], [2.1, 2.124], [2.1, 2.116]]}, "angles_free_and_adsorbed_deg": {"at its bonded Ga": [[120.0, 120.0, 120.0], [109.3, 109.6, 124.8]]}, "largest_move_in_the_slab_but_for_H_ang": {"O": 0.13}, "shortest_distance_to_its_periodic_images_ang": 7.11}, "parts_of_the_energy_eV": {"straining_the_slab": 0.25, "straining_the_adsorbate": 0.63, "joining_the_two_in_those_shapes": -2.79}, "rVV10's_term_within_the_whole_eV": -0.52, "bader_charges_e": {"net_on_the_adsorbate's_atoms": 0.11, "at_its_closest_bonds_before_and_after": {"adsorbate Cl (which had bonds to 1 Ga)": [-0.54, -0.48], "surface Ir": [-0.06, 0.08], "adsorbate Ga (which had bonds to 3 Cl)": [1.61, 1.71], "surface O (which had bonds to 3 Ir)": [-0.83, -1.05]}}, "dipole_of_the_free_adsorbate_debye": 0.0, "work_function_clean_and_covered_eV": [5.76, 6.15], "d_band_centre_of_the_clean_site_from_the_fermi_level_eV": {"Ir": -2.27}, "vibrations": {"about": "Harmonic and unscaled. The slab is fixed but for atoms bonded to the adsorbate (unless 6.5 or more times as heavy as their partner), so some modes are partly the slab's. The zero-point change is with all of it fixed. The adsorbed list has only modes with over 12% of their kinetic energy on the adsorbate, so it may lack the Ga–O stretching against the surface, in which mostly the slab's lighter atom moves. Modes against the surface are rough, and those under 100 cm⁻¹ aren't listed.", "free_per_cm": [464, 464, 378, 138, 125, 125], "adsorbed_per_cm": [451, 389, 369, 280, 238, 171, 126, 123, 120], "change_of_zero_point_energy_on_adsorption_eV": 0.02}, "structure": {"about": "In Å, from the slab's nearest atom, with z along the outward normal.", "cell_ang": [[10.844, 0.0, 0.0], [-5.422, 9.391, 0.0], [0.0, 0.0, 29.0]], "adsorbate": ["Ga 0.60 -0.47 1.74", "Cl 2.57 -1.49 1.14", "Cl -0.78 -1.94 2.42", "Cl 1.03 1.34 2.75"], "nearest_atoms_of_the_slab": ["O 0.00 0.00 0.00", "Ir 2.64 -1.53 -1.30", "Ir -0.07 -1.61 -1.36", "O 2.65 -4.67 -0.10", "O 5.37 0.03 -0.10", "Ir 1.36 0.86 -1.35", "Ir 3.97 0.86 -1.31", "Ir 1.24 -3.87 -1.31", "Ir 5.38 -1.60 -1.30", "Ir 4.08 -3.87 -1.30"]}}, "as_the_other_functionals_relaxed_it": {"rev-vdW-DF2": {"lattice_longer_by_percent": 0.6, "bond_from_its_Cl_to_Ir_ang": 2.45}, "vdW-DF2": {"lattice_longer_by_percent": 4.0, "binding": "Its Ga is bonded to 1 O of the surface; 1 of its Cl is bonded to 1 Ir of the surface.", "bond_from_its_Ga_to_O_ang": 1.99}}, "orbital_levels_from_the_vacuum_eV": {"about": "An empty level within 1.2 eV of the vacuum is left out.", "r²SCAN+rVV10": {"free_adsorbate": {"highest_filled": -8.37, "lowest_empty": -2.71}}}, "runs_below": "They are those on the slab with its adsorbate, and any that ran out of memory. The references' had like inputs, and are left out with their warnings. The first steps were stopped after six on purpose, which the DFT code can call a failure.", "run_times": ["relaxations with a learned potential, and not DFT (72 atoms): 17 s on one shared H100.", "search for poses with the learned potential PET-MAD-S 1.6.0 and D3 (72 atoms): 839 s on 16 vCPUs (AMD EPYC).", "r²SCAN+rVV10 first steps from several poses in the DFT code, 4 runs (72 atoms): 375 to 1,329 s each on 8 vCPUs (AMD EPYC, Intel Xeon).", "r²SCAN+rVV10 relaxation, 5 runs (72 atoms): 111 to 442 s each on 8 vCPUs (AMD EPYC, Intel Xeon).", "r²SCAN+rVV10 forces at displaced structures, for vibrations, in the DFT code, 2 runs (72 atoms): 4,205 to 5,275 s each on 8 vCPUs (Intel Xeon).", "r²SCAN+rVV10 single point, 4 runs (72 atoms): 464 to 966 s each on 8 vCPUs (AMD EPYC, Intel Xeon).", "rev-vdW-DF2 relaxation, 2 runs (72 atoms): 157 to 278 s each on 8 vCPUs (AMD EPYC, Intel Xeon).", "rev-vdW-DF2 single point, 2 runs (72 atoms): 349 to 419 s each on 8 vCPUs (Intel Xeon).", "vdW-DF2 relaxation, 2 runs (72 atoms): 330 to 1,513 s each on 8 vCPUs (AMD EPYC, Intel Xeon).", "vdW-DF2 single point, 2 runs (72 atoms): 158 to 175 s each on 16 vCPUs (Intel Xeon)."]}